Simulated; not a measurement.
{"formula": "C3H2F3N", "space_group": "P2_12_12_1", "property": "band gap", "method": {"name": "HSE06, without phonons or spin–orbit coupling, but for the values that name the coupling", "program": "dft", "known_error": "In our tests on crystals of molecules or rare-gas atoms, HSE06's gap was 2 to 4.6 eV narrower than our G₀W₀'s and 3.8 narrower than one measured band gap, though 0.3 above one edge of absorption."}, "notes": ["Coordinates of k are in the reciprocal axes of the conventional cell."], "structure": {"cell": {"a": 5.443, "b": 8.324, "c": 9.097}, "sites": [["C", "4a", 0.1385, 0.2112, 0.2404], ["C", "4a", 0.1948, 0.6551, 0.6866], ["C", "4a", 0.2265, 0.8883, 0.9959], ["H", "4a", 0.0482, 0.7583, 0.252], ["H", "4a", 0.1453, 0.1125, 0.1609], ["N", "4a", 0.214, 0.1561, 0.3798], ["F", "4a", 0.0396, 0.2035, 0.8255], ["F", "4a", 0.1976, 0.5272, 0.7762], ["F", "4a", 0.2301, 0.3933, 0.0535]], "relaxed_in": "r²SCAN+rVV10", "starting_structure": "a measured one from the Crystallography Open Database"}, "values": {"band_gap_eV": 8.06, "gap_type": "direct", "valence_top_at": "Γ", "conduction_bottom_at": "Γ", "least_direct_gap_eV": 8.06, "band_gap_with_spin_orbit_eV": 8.06}, "ground_state": {"method": "r²SCAN+rVV10", "program": "dft", "energy_above_hull_meV_per_atom": 383, "band_gap_eV": 6.77, "magnetic_order": "none"}, "notes_on_the_results": {"notes": ["The valence bands are as high at a point near k = (0.27, 0, 0), to within 0.01 eV.", "Spin–orbit coupling doesn't change the gap in r²SCAN on this structure, and so is taken not to change HSE06's.", "The remaining notes are on the crystal's structure and ground state.", "Its volume ends 9% smaller than in the measured structure from which it began. The calculation leaves out thermal and zero-point expansion."]}, "run_times": {"this_property": ["HSE06 single point with band energies (36 atoms, 18 k-points, bands at 7 k-points): 27 s on 16 vCPUs (Intel Xeon).", "r²SCAN single point (36 atoms, 24 k-points): 13 s on 4 vCPUs (AMD EPYC).", "r²SCAN single point (36 atoms, 90 k-points): 12 s on 16 vCPUs (AMD EPYC).", "r²SCAN single point with band energies, 2 runs (36 atoms, 24 k-points): 9 s (bands at 11 k-points) and 19 s (bands at 55 k-points) on 16 vCPUs (AMD EPYC).", "r²SCAN+SOC single point with band energies (36 atoms, 24 k-points, with a search for the band edges over many further k-points): 90 s on 16 vCPUs (AMD EPYC).", "Together these used 43 vCPU-minutes.", "Of these, the runs added for a study of the band edges with spin–orbit coupling (methods run: r²SCAN, r²SCAN+SOC) used 36 vCPU-minutes.", "A calculation may also rest on runs that weren't added for it."]}}